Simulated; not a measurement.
{"step": "SiH4* → SiH3* + H*", "covered_by": "F*, 12 in the cell, or 10.7 a nm²", "face": "Mo(110)", "about": "Part of a network of reactions for the thermal atomic layer deposition of Mo on itself. The slab was cut from the crystal at rev-vdW-DF2's lattice (a = 3.149 Å), and is 6.7 Å thick, with its lowest 50% of atoms held. In rev-vdW-DF2's tests of this slab with Cl, CO and an adatom, a finer k-mesh than the energies' moved an energy of adsorption by up to 0.03 eV (1.5%), a wider cell (where the site was the same) by 0.02 eV (0.8%), and more held layers by 0.02 eV (0.9%), where the percentages are of those energies' mean size. ", "method": "Plane-wave PAW DFT in our DFT code. rev-vdW-DF2 made the structures and vibrations, from starts that learned potentials proposed, and r²SCAN+rVV10, optB88-vdW and RPBE are single points on those structures. optB88-vdW is close kin to rev-vdW-DF2, so their agreement shows little. RPBE has no dispersion, so it binds large fragments too weakly, to the slab and to each other. A star marks what is adsorbed. Energies are electronic, with no zero-point energy unless they say so. PET-MAD ran with D3 dispersion. The slab is Mo64, with its lowest 32 atoms held, in a cell of 1.12 nm² by 22.5 Å, with a dipole correction. Its k-mesh is 2×2 shifted for structures and 3×3 for energies, which are extrapolated from a Gaussian smearing of 0.2 eV. Each energy had a search for lower electronic states. rev-vdW-DF2's also tested for a magnet, and the other methods have spin only where it found one. In a bond or a structure the slab's atoms are marked (s) and the layer's (l), and z is from the slab's highest atom under the layer alone. Atoms count as bonded within 1.22 times the sum of their covalent radii plus 0.1 Å, and hollows of different stacking aren't told apart. Wavenumbers are with the slab held still, so by the reduced mass the stretch of a bond to one of its atoms is too low, by up to about half where that atom is much the lighter. The layer is held still too, so the stretch of a heavy atom's bond to one of its light atoms can be several times too low. The layer's copies are spectators, and whatever the equation names is added to them. Every structure has that same count, which stay whole on the slab but are arranged anew, and its energy is taken against the layer alone, as its own search arranged it, which needn't be the lowest way. What is added can squeeze the spectators into the rest of a small cell, which can cost more than on a wide face at this coverage. Only a metal atom that is added, bare or in a complex, may bond to spectators, and not if one of its ligands is their like. Any other bond to one counts as another species, and so as another step. Whether such a layer would form, or last at a process's temperature, isn't tested here. Each reactant and product is at its lowest found, in a cell of its own with the whole layer. But SiH4* was sought by landing the free molecule, so a lower form may lie behind a barrier. A path may pass through such a form, and the values still count from the given one.", "the_layer_alone_in_rev-vdW-DF2": {"copies_by_their_bonds": {"F to 3 Mo": 8, "F to 2 Mo": 4}}, "search": "The learned potential PET-MAD began 18 scans and 40 guesses with the bonds half made, tried tops in 32 further arrangements of the spectators, and refined the lowest. DFT tried 3 of its lowest paths, and a lower one may exist. Moves between sites, of the spectators too, are taken to be faster than the step.", "known_errors": ["Against 15 barriers of small molecules on Ru, Rh, Ir and NiAl, derived from measurements (three are those of functionals that match molecular beams, one of them RPBE), the mean absolute error was 0.41 eV (46% of the mean size) in rev-vdW-DF2, 0.50 (55%) in r²SCAN+rVV10, 0.35 (39%) in optB88-vdW and 0.16 (18%) in RPBE. On average rev-vdW-DF2 put the 7 from the gas 0.56 eV (77%) too low, the 5 splittings on the surface 0.29 eV (31%) too low and the 3 recombinations 0.28 eV (22%) too high. In rev-vdW-DF2, 29 differences between them of over 0.2 eV (0.87 on average) were 58% off, and 86% had the right sign. So rev-vdW-DF2 missed our pass mark (0.2 eV and 25%, with differences under 50% off and 85% right in sign). RPBE met it. Trends between faces are barely tested. No measured case had a halogen, a precursor or a large ligand, or was on Mo or a silicide.", "That check is of clean faces. Among spectators only two values were checked, water's binding among O on Ru and CO's barrier to burning among O on Rh (with 0.44 of a layer, against the measured 0.5), and the mean absolute error was 0.18 eV (20% of the mean size) in rev-vdW-DF2, 0.33 (37%) in r²SCAN+rVV10, 0.18 (21%) in optB88-vdW and 0.27 (30%) in RPBE. These are too few for a pass.", "A lower arrangement may exist. A fragment that is no step's reactant has seldom had such a start.", "Of 161 random states and tops on covered faces, a search twice as long from another seed found one lower by over 0.1 eV for 29 (18%), by 1.12 eV at most, and only a higher one for 25. It found one for 1 of the 2 that had none.", "In 14 random cases with no spin in the narrower cells, VASP's r²SCAN+rVV10 gave the saddles' heights over their two ends within 0.008 eV of this program's on average (1.0% of their mean size), and 0.04 eV at worst."], "outcome": "The top is a saddle that was converged on DFT's forces, with a negative curvature along its mode. DFT relaxations from its two sides gave the structures before and after it. Those could stop at 0.05 eV/Å, so either may be a shelf and no true minimum.", "top_above_the_reactants_eV": {"covered": {"rev-vdW-DF2": -0.06, "r²SCAN+rVV10": -0.06}, "clean": {"rev-vdW-DF2": 0.0, "r²SCAN+rVV10": 0.0, "optB88-vdW": 0.0, "RPBE": 0.0}}, "top_above_the_free_molecule_eV": {"covered": {"rev-vdW-DF2": -1.37, "r²SCAN+rVV10": -1.67, "optB88-vdW": -1.22, "signs": "agree"}, "clean": {"rev-vdW-DF2": -2.45, "r²SCAN+rVV10": -2.78, "optB88-vdW": -2.26, "RPBE": -1.83}}, "top_above_the_products_eV": {"covered": {"rev-vdW-DF2": 0.97, "r²SCAN+rVV10": 0.9, "optB88-vdW": 0.86, "RPBE": 1.14, "range": "0.28 eV, 29% of their mean size (0.11 eV without RPBE)"}, "clean": {"rev-vdW-DF2": 0.37, "r²SCAN+rVV10": 0.4, "optB88-vdW": 0.36, "RPBE": 0.36}}, "reaction_energy_eV": {"covered": {"rev-vdW-DF2": -1.03, "r²SCAN+rVV10": -0.96, "signs": "agree"}, "clean": {"rev-vdW-DF2": -0.37, "r²SCAN+rVV10": -0.39, "optB88-vdW": -0.36, "RPBE": -0.36}}, "rise_of_the_top_from_the_clean_face_eV": {"rev-vdW-DF2": 1.08, "r²SCAN+rVV10": 1.11, "optB88-vdW": 1.04, "signs": "agree"}, "rates": {"about": "By transition-state theory, at kT/h over the highest in free energy of the top and the two sides, with no tunnelling, diffusion or count of equivalent paths. Where two fragments meet, a constant is per site, and is to be multiplied by both coverages. The adsorbate's atoms vibrate harmonically on a rigid slab, with imaginary modes and those under 50 cm⁻¹ raised to that, which understates the entropy of what is loosely bound. They leave out the layer's own vibrations and the entropy of its arrangements.", "°C": [200, 300, 400], "forward": "In every method its free energy only falls, so it's at the theory's ceiling of kT/h, about 1e13 per s.", "backward": {"rev-vdW-DF2_zero_point_change_to_the_top_eV": -0.01, "rev-vdW-DF2_prefactor_over_the_top_at_300_°C_per_s": "8.4e+12", "log10_rate_constant_per_s": {"rev-vdW-DF2": [1.8, 3.8, 5.3], "r²SCAN+rVV10": [2.5, 4.4, 5.8], "optB88-vdW": [2.7, 4.6, 5.9], "RPBE": [-0.2, 2.2, 3.9], "range": [2.9, 2.4, 2.0], "range_without_RPBE": [0.9, 0.8, 0.6]}}, "from_the_gas": {"about": "Of an ideal gas that is trapped at every collision, and then either leaves or takes this step, on 15 sites a nm². It assumes a free way to where the path begins, which may be a ready hole in the layer, so the real chance may be orders of magnitude lower.", "collisions_per_site_and_s_at_10_Pa": [14000.0, 13000.0, 12000.0], "log10_chance_per_collision_if_the_way_in_is_free": {"rev-vdW-DF2": [0.0, 0.0, 0.0], "r²SCAN+rVV10": [0.0, 0.0, 0.0], "optB88-vdW": [0.0, 0.0, 0.0], "RPBE": [0.0, 0.0, 0.0], "range": [0.0, 0.0, 0.0], "range_without_RPBE": [0.0, 0.0, 0.0]}}}, "in_rev-vdW-DF2": {"apart": {"SiH4*": "Si to 2 Mo; H to 1 Mo (×2)", "H*": "H to 3 Mo", "SiH3*": "Si to 3 Mo; H to 1 Mo (×2)"}, "along_the_path": {"before": {"eV_against_the_top_on_the_structures_mesh": -0.06, "parting_Si1–H4_Å": 1.69, "bonded": "Si to 2 Mo; H to 1 Mo (×2)"}, "top": {"eV_against_the_top_on_the_structures_mesh": 0.0, "parting_Si1–H4_Å": 2.01, "bonded": "Si to 3 Mo; H to 1 Mo (×2)"}, "after": {"eV_against_the_top_on_the_structures_mesh": -0.17, "parting_Si1–H4_Å": 2.94, "bonded": "Si to 3 Mo; H to 1 Mo; H to 2 Mo"}}, "at_the_top": {"bonds_to_the_slab_Å": {"Si1–Mo(s)": [2.56, 2.61, 3.15], "H3–Mo(s)": [1.86], "H4–Mo(s)": [1.81]}, "own_bonds_Å": {"Si1–H2": 1.49, "Si1–H3": 1.71, "Si1–H5": 1.49}, "bader_charge_e": -0.39, "bader_charges_e": {"Si1": 1.71, "H2": -0.62, "H3": -0.52, "H4": -0.36, "H5": -0.61}, "work_function_eV": {"the_layer_alone": 5.59, "with_it": 5.62}, "wavenumbers_cm-1": "325i 148 176 300 373 479 554 662 680 927 1079 1418 1569 2141 2159", "to_the_nearest_spectators_Å": ["H3–F(l) 2.76", "H4–F(l) 2.83", "Si1–F(l) 2.97"], "structure_Å": "Si1 0.00 0.00 2.13; H2 -0.18 -1.24 2.94; H3 -1.61 0.41 1.75; H4 1.88 -0.48 1.61; H5 0.30 1.12 3.07; Mo(s) 1.49 0.24 -0.01; Mo(s) -0.44 -2.19 -0.08; Mo(s) -1.27 0.30 -0.08; F(l) -3.69 2.19 1.36; F(l) 3.62 -2.71 1.48; F(l) 1.72 2.29 1.33"}}, "notes": ["The clean face's top is no saddle.", "Where a top lies below the reactants or the products, the barrier is only the rise to the higher of those."], "doubts": ["The barrier to getting through the layer from the gas has no estimate here, and may be what limits this step.", "Some of these results are doubtful; see the notes after them."], "notes_on_the_results": {"doubts": ["In rev-vdW-DF2 4 of 6 starts of SiH4* didn't stay as they were. The lowest of those became SiH3* + H*, 0.46 eV below the given state, which may be short-lived.", "On PET-MAD 37 of 56 starts of SiH4* broke up, so it may split where it reaches the slab, as most of those starts put it in a ready hole in the layer. Its state is only the lowest that stayed whole.", "In rev-vdW-DF2 1 of 2 starts of SiH4* on the clean face didn't stay as they were. The lowest of those became SiH3* + H*, 0.32 eV below the given state, which may be short-lived.", "On PET-MAD 29 of 32 starts of SiH4* on the clean face broke up, so it may split as it lands. Its state is only the lowest that stayed whole.", "In rev-vdW-DF2 2 of 5 starts of SiH3* didn't stay as they were. The lowest of those became SiH* + 2 H*, 0.22 eV above the given state, which may be short-lived."]}, "run_times": ["a search for a fragment's layers with the learned potential PET-MAD (90 atoms): 5,253 s on 16 vCPUs (AMD EPYC).", "anneals by molecular dynamics, and relaxations with a learned potential, and not DFT (76 atoms): 202 s on one shared H100.", "relaxations with a learned potential, and not DFT (76 atoms): 2 s on one shared H100.", "rev-vdW-DF2 relaxation of a slab in our DFT code, 5 runs (76 atoms): 44 to 129 s each on 16 vCPUs (AMD EPYC, Intel Xeon).", "rev-vdW-DF2 single point on a slab in our DFT code, with a search for lower electronic states, 3 runs (76 to 81 atoms): 23 to 438 s each on 16 vCPUs (AMD EPYC).", "a search for a fragment's poses with the learned potential PET-MAD (69 atoms): 153 s on 16 vCPUs (AMD EPYC).", "a search for a step's saddles with the learned potential PET-MAD, 2 runs (69 to 81 atoms): 447 to 701 s each on 16 vCPUs (AMD EPYC).", "a search for a fragment's poses among spectators with the learned potential PET-MAD (81 atoms): 493 s on 16 vCPUs (AMD EPYC).", "rev-vdW-DF2 search for a saddle and its ends in our DFT code, with the learned potential PET-MAD choosing the steps (81 atoms): 1,342 s on 16 vCPUs (AMD EPYC).", "r²SCAN+rVV10 single point on a slab in our DFT code, with a search for lower electronic states, 2 runs (76 to 81 atoms): 183 to 261 s each on 16 vCPUs (Intel Xeon).", "optB88-vdW single point on a slab in our DFT code, with a search for lower electronic states, 2 runs (76 to 81 atoms): 45 to 64 s each on 16 vCPUs (AMD EPYC, Intel Xeon).", "RPBE single point on a slab in our DFT code, with a search for lower electronic states, 2 runs (76 to 81 atoms): 31 to 73 s each on 16 vCPUs (AMD EPYC, Intel Xeon).", "rev-vdW-DF2 force constants of an adsorbate by finite differences in our DFT code (81 atoms): 1,169 s on 16 vCPUs (Intel Xeon)."]}